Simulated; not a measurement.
{"formula": "TiNiIr2", "space_group": "P4/mmm", "property": "electric field gradients and quadrupole couplings", "method": {"name": "r²SCAN", "program": "our DFT code", "known_error": "These runs use's own PAW data, which differ from the ground state's."}, "notes": ["The gradients are for atoms at rest. Vzz is the tensor's principal value of largest size. A coupling is the size of eQVzz/h, for the isotope's tabulated quadrupole moment Q (Stone, IAEA, INDC(NDS)-0833, 2021).", "Spin–orbit coupling is left out, which can move the gradients at and beside Ir. In our tests it moved some heavy elements' by next to nothing, and Bi's in Bi₂Se₃ by over half."], "caution": "Some of these results are doubtful; see the notes after them.", "values": {"sites": {"Ti": {"Vzz_1e21_V_per_m2": -1.59, "asymmetry": 0.0, "isotope": "49Ti", "quadrupole_coupling_size_MHz": 9.51, "highest_NQR_line_MHz": 2.04}, "Ni": {"Vzz_1e21_V_per_m2": 1.36, "asymmetry": 0.0, "isotope": "61Ni", "quadrupole_coupling_size_MHz": 5.33, "highest_NQR_line_MHz": 2.66}, "Ir": {"Vzz_1e21_V_per_m2": 13.7, "asymmetry": 0.19, "Vzz_axis": "along c", "isotope": "191Ir", "quadrupole_coupling_size_MHz": 270, "highest_NQR_line_MHz": 136}}}, "structure": {"cell": {"a": 3.843, "c": 3.625}, "sites": [["Ti", "1a", 0, 0, 0], ["Ni", "1c", 0.5, 0.5, 0], ["Ir", "2e", 0, 0.5, 0.5]], "relaxed_in": "r²SCAN", "starting_structure": "a calculated one from the Alexandria database"}, "ground_state": {"method": "r²SCAN", "program": "our DFT code", "energy_above_hull_meV_per_atom": 4, "magnetic_order": "none"}, "notes_on_the_results": {"notes": ["By Löwdin's projections in our DFT code, Ir's d orbitals hold 7.98 electrons, and dxy + dx²−y² − (dxz + dyz)/2 − dz² is −0.09, with z along the axis of Vzz. These counts move charge from anions to cations, so they compare only between sites with like neighbours, and to about 0.03 electron. A positive imbalance makes Vzz more positive, but uneven p orbitals, which aren't counted, often outweigh it.", "The gradient at Ir is less sure than the known error says.", "The gradient at Ni is less sure than the known error says. In our repeats of gradients over 0.3 × 10²¹ V/m² that passed our other checks, our DFT code's and VASP's sizes differed by over a quarter at 17 of 48 sites of Ni, against 4% of the sites of most other elements.", "At Ti and Ni, a coarser mesh of k-points may change the gradient by up to a quarter, or by 0.04 × 10²¹ V/m² where it is small."]}, "run_times": {"this_property": ["Our DFT code, r²SCAN single point with electric field gradients (4 atoms, 18,522 k-points): 2.3 min on 4 vCPUs (Intel Xeon).", "Our DFT code, r²SCAN single point with electric field gradients on a coarser k-mesh as a check (4 atoms, 7,200 k-points): 25 s on 4 vCPUs (Intel Xeon).", "Our DFT code, r²SCAN single point (4 atoms, 3,744 k-points): 24 s on 4 vCPUs (AMD EPYC).", "Together these used 12 vCPU-minutes."]}}